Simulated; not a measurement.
{"formula": "TiFeRuRh", "space_group": "F-43m", "property": "relaxed structure and formation energy", "method": {"name": "r²SCAN", "program": "dft", "known_error": "On magnetic metals in our tests, it missed measured formation enthalpies by 0.08 eV per atom and volumes by 2% on average. Its competing phases and elements may have used any of our builds. Put on one zero, their energies agreed within 0.13 meV per atom in nine of ten, but about one magnetic run in fifty ended in another state."}, "notes": ["A learned potential took the relaxation's first steps, and DFT finished it. No distortion of lower symmetry was looked for, except any that an order of spins or orbitals brings, so the crystal may be unstable against one.", "The hull is built from a list of measured and predicted phases of these elements, in the same method. Most of those were relaxed by a learned potential and then loosely by DFT, which in a few left the potential's cell as it was.", "In our tests the cohesive energies of 22 transition metals missed by 0.4 eV per atom on average, and a compound carries its elements' errors in proportion.", "The states at the Fermi level are averaged over about 0.1 eV.", "Our list of phases has no other structure of this formula, so none was compared.", "r²SCAN puts the magnetic metals Cr, Fe and Co too low in energy beside many of their compounds, so one that has been made can seem unstable, most of all where that element is among its competing phases. In our tests, the formation energies of CoSb, Co₂P, Zr₂Co, HfCo₂, FeGe, FeSi and Cr₃Si lay about 0.1 to 0.2 eV per atom above measured ones, but those of Pt's alloys with Cr or Fe (CrPt₃, FePt, FePt₃ and Fe₃Pt) lay about as far below.", "The calculation leaves out spin–orbit coupling, which is strong on Ru, and can change or remove the moments, and with them the order and any gap.", "r²SCAN can give a metal moments that are too large, or that the real one lacks, and can choose the wrong order."], "values": {"formation_energy_eV_per_atom": -0.507, "energy_above_hull_meV_per_atom": 32, "cohesive_energy_eV_per_atom": 5.78, "band_gap_eV": 0.0, "states_at_fermi_level_per_eV_per_atom": 0.24, "unenhanced_sommerfeld_coefficient_mJ_per_K2_per_mol_of_atoms": 0.57, "density_g_per_cm3": 9.19, "volume_Å3_per_atom": 13.9, "magnetic_order": "ferromagnetic", "kind_of_order_is_decided_in_this_method": true, "net_moment_μB_per_formula_unit": 4.75, "dimensions_of_bonding": 3, "is_polar": false, "nearest_neighbours_Å": {"Fe–Ru": 2.62, "Ti–Rh": 2.62, "Ti–Ru": 2.62}, "neighbours": {"Ti": "4 Ru at 2.62 Å, 4 Rh at 2.62 Å and 6 Fe at 3.03 Å", "Fe": "4 Ru at 2.62 Å, 4 Rh at 2.62 Å and 6 Ti at 3.03 Å", "Ru": "4 Ti at 2.62 Å, 4 Fe at 2.62 Å and 6 Rh at 3.03 Å", "Rh": "4 Ti at 2.62 Å, 4 Fe at 2.62 Å and 6 Ru at 3.03 Å"}, "lowest_mixture_of_other_formulas": [{"formula": "Fe9Rh7", "space_group": "Pm-3m", "share_of_atoms": 0.444, "formation_energy_eV_per_atom": -0.226, "structure_is_by_analogy": true}, {"formula": "TiRu", "space_group": "Pm-3m", "share_of_atoms": 0.444, "formation_energy_eV_per_atom": -0.839, "structure_is_from": "the Materials Project"}, {"formula": "TiRh2", "space_group": "Pnma", "share_of_atoms": 0.083, "formation_energy_eV_per_atom": -0.785, "structure_is_from": "OQMD"}, {"formula": "Ru", "share_of_atoms": 0.028}], "energy_above_that_mixture_meV_per_atom": 32}, "structure": {"cell": {"a": 6.059}, "sites": [["Ti", "4a", 0, 0, 0], ["Fe", "4b", 0.5, 0.5, 0.5], ["Ru", "4c", 0.25, 0.25, 0.25], ["Rh", "4d", 0.75, 0.75, 0.75]], "relaxed_in": "r²SCAN", "before_relaxation": {"source": "a calculated one from the Alexandria database", "space_group": "F-43m", "cell": {"a": 6.093}, "sites": [["Ti", "4a", 0, 0, 0], ["Fe", "4b", 0.5, 0.5, 0.5], ["Ru", "4c", 0.25, 0.25, 0.25], ["Rh", "4d", 0.75, 0.75, 0.75]]}}, "notes_on_the_results": {"notes": ["The formation energy is relative to ω-Ti (lower in r²SCAN than its usual form), ferromagnetic bcc Fe, hcp Ru and fcc Rh.", "Its electrons could fill whole bands, but these overlap the next by at least 1.48 eV."]}, "run_times": {"relaxation_and_ground_state": ["The learned potential PET-OMat, first guess at the structure, which DFT may not use (4 atoms): 8 s on 4 vCPUs (Intel Xeon).", "r²SCAN single point, 9 runs: from 5 s (4 atoms, 8×8×8 k-mesh, light settings) to 49 s (8 atoms, 768 k-points, spin-polarised) on 4 vCPUs (Intel Xeon), summing to 3.4 min.", "r²SCAN relaxation (4 atoms, 9×9×9 k-mesh, spin-polarised, 4 steps): 11 s on 4 vCPUs (Intel Xeon).", "r²SCAN relaxation, 3 runs (spin-polarised): from 9 s (4 atoms, 16×16×16 k-mesh, 2 steps) to 12 s (8 atoms, 360 k-points, 4 steps) on 16 vCPUs (AMD EPYC), summing to 31 s.", "r²SCAN single point with band energies (4 atoms, 16×16×16 k-mesh, bands at 132 k-points, spin-polarised): 34 s on 4 vCPUs (Intel Xeon).", "Together these used 25 vCPU-minutes."]}}